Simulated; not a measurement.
{"formula": "Cs2Cu3HfF12", "space_group": "R-3m", "property": "magnetic ground state among collinear orders", "method": {"name": "r²SCAN+U (U = 3 eV on Cu)", "program": "dft", "known_error": "It can choose the wrong order, or give one to a crystal that really has none, and on three antiferromagnets of divalent Cu in our tests, r²SCAN with a U made the strongest coupling 1.3 to 1.9 times the measured one. Its competing phases and elements may have used one too. Put on one zero, their energies agreed within 0.13 meV per atom in nine of ten, but about one magnetic run in fifty ended in another state."}, "notes": ["The moments are spins alone, and a site's is that within a sphere whose radius is about 0.4 of its atom's shortest bond.", "A label such as F1 counts that element's sites, in the structure's order.", "The values with spin–orbit coupling rest on a further run, with no atom moved and the spins started along c. All the others leave it out.", "In our tests on five chlorides and bromides, the gap in r²SCAN with a U was up to 1.5 eV too narrow. We have tested no fluoride, whose gap may be several eV too narrow."], "caution": "Some of these results are doubtful; see the notes after them.", "values": {"magnetic_order": "antiferromagnetic", "kind_of_order_is_decided_in_this_method": false, "net_moment_μB_per_formula_unit": 0.0, "site_moments_μB": {"Cu": [0.8, -0.8], "F1": [0.08, -0.08, 0.0]}, "with_spin_orbit": {"sizes_of_spin_moments_μB": {"Cu": 0.8}}, "without_it_on_the_same_k_points": {"sizes_of_spin_moments_μB": {"Cu": 0.8}}, "list_of_orders": [{"order": "spins opposed in 2/3 of the Cu–Cu pairs at 3.58 Å, 2/3 at 6.20 Å and 1/3 at 7.10 Å", "energy_meV_per_magnetic_atom": -22}, {"order": "spins opposed in 2/3 of the Cu–Cu pairs at 3.58 Å, 2/3 at 6.20 Å and 2/3 at 7.10 Å", "energy_meV_per_magnetic_atom": -22}, {"order": "the ground state's order (spins opposed in 2/3 of the Cu–Cu pairs at 3.58 Å, 1/3 at 6.20 Å and 1/3 at 7.10 Å)", "energy_meV_per_magnetic_atom": -21}, {"order": "spins opposed in 1/3 of the Cu–Cu pairs at 3.58 Å, 2/3 at 6.20 Å and 2/3 at 7.10 Å", "energy_meV_per_magnetic_atom": -11.3}, {"order": "parallel spins", "energy_meV_per_magnetic_atom": 0}]}, "structure": {"cell": {"a": 7.159, "c": 20.383}, "sites": [["Cs", "6c", 0, 0, 0.3963], ["Cu", "9d", 0.5, 0, 0.5], ["Hf", "3a", 0, 0, 0], ["F", "18h", 0.13, 0.87, 0.1808], ["F", "18h", 0.1342, 0.8658, 0.9453]], "relaxed_in": "r²SCAN+U (U = 3 eV on Cu)", "starting_structure": "a calculated one from the Materials Cloud three-dimensional crystals database, as copied in the data set Massive Atomic Diversity"}, "ground_state": {"method": "r²SCAN+U", "program": "dft", "energy_above_hull_meV_per_atom": 1}, "notes_on_the_results": {"notes": ["By their coarse meshes of k-points, the list's energies can be several meV off.", "The magnetic order is undecided, since the lowest states are too close to rank with confidence. One of them has a net moment of 1.0 μB per formula unit, and the values are for another. Spins are opposed in 2/3 of the Cu–Cu pairs at 3.58 Å. The spins form (110) layers 1.8 Å apart, two up and two down. The pairs that F bridges at over 140° are Cu–F–Cu at 3.58 Å (140°), 2/3 opposed.", "This is the lowest state found from seven collinear starts. The list's distances and energies, per Cu, are from rougher runs with fewer k-points, on the structure relaxed from parallel spins. With the two compared states relaxed and with the full k-points, this state lies 22 meV per Cu below parallel spins. The order that is lowest in the list has no final run to set against this one, so the pattern of the opposed spins is in doubt. The gap depends on the order: in r²SCAN+U and on the same k-points, another state, with a net moment of 1.0 μB per formula unit, has a gap that is 0.17 eV narrower. The list leaves out further states, from 0.0 up.", "By our own fit to the orders' energies, the Cu–Cu pairs at 3.58 Å favour opposed spins, yet this order has 1/3 of them parallel. So a non-collinear order, which this search leaves out, may be lower.", "In its magnetic order, a distortion shifts atoms by up to 0.02 Å, which is averaged out in the structure that is given.", "The electrons with a U may settle in several states, and this is the lowest that a search found in this cell."]}}